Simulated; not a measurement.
{"material": "amorphous SiO₂/largely crystalline HfO₂ with an oxide layer of 75% In and 25% Lu", "family": "dipole layers between amorphous silica and largely crystalline hafnia", "design": {"dopant": "In", "codopant": "Lu", "share": 25}, "added_cations_1e14_per_cm2": {"In": 5.44, "Lu": 1.81}, "method": "Learned potentials made this structure. NEP89 quenched the two films, and PET-MAD relaxed them, and then, with every mass set to 25 u, melted the middle of the stack at 5000 K, held it at 3200 K for 4.5 ps, cooled it to 1400 K in 9 ps and then to 100 K, and relaxed it. r²SCAN at 500 eV (PAW, Γ point, dipole correction) then relaxed it for up to 12 steps, towards 0.12 eV/Å. Atoms tagged 0 stayed where the potentials put them, and those tagged 2 moved as one body. The undoped stacks' and crystalline oxides' values were calculated beforehand in the DFT code, with the same PAW files. A threshold shift is the vacuum step of a blank, which is the same stack with a layer of HfO₂, less this stack's.", "check_against_measurements": "This method missed its check: for six elements, differences between mean shifts were 0.32 V off, where 0.25 was allowed and predicting no change gives 0.44. That supports a large change's direction, and not its size. The other quantities are unchecked. No measured shift was compared for In. No measured shift was compared for Lu.", "limits": "There is no silicon channel, gate metal or fixed charge, and the layer was put at the interface by hand. The potentials have no explicit long-range electrostatics. PET-MAD's energies favour large dipoles more than r²SCAN's do, so it probably exaggerates differences between layers. The slab's free faces can set its gap. The melt's height is fixed by an assumed volume for each oxide, which the added thickness mostly repeats.", "note": "This is one small glass. Its step scatters from glass to glass by 0.6 to 1.2 V, depending on the layer, so only the mean of many is a prediction. A state's shares are as the DFT code divides it among the atoms, and another division would give other shares.", "zero_of_the_shifts": "The blank only adds HfO₂ to HfO₂, which should shift nothing, yet its vacuum step lies 0.26 ± 0.05 V from that of the stack with no layer, for an unknown cause. So the zero of these shifts is unsure by about that much, and those from the blank were mostly more negative than the measured ones. This layer's mean shift is negative from the blank and positive from the stack with no layer, so the calculation doesn't show which way it moves a threshold.", "threshold_shift_of_all_cells_V": {"mean": -0.205, "standard_error": 0.072, "cells": 127, "mean_from_the_stack_with_no_layer": 0.057}, "r2SCAN": {"vacuum_step_hafnia_less_silica_eV": -1.267, "slab_gap_eV": 2.682, "highest_filled_state_shares": {"O": 0.91, "Si": 0.02, "Hf": 0.0, "In": 0.01, "Lu": 0.06}, "lowest_empty_state_shares": {"O": 0.51, "Si": 0.03, "Hf": 0.03, "In": 0.42, "Lu": 0.01}, "threshold_shift_V": -0.028, "largest_force_left_eV_per_angstrom": 0.39, "dopants": {"In": {"effective_coordination_number": 5.06, "oxygen_bond_angstrom": 2.139, "share_of_its_oxygens_on_Si": 0.25, "share_of_its_oxygens_on_Hf": 0.83}, "Lu": {"effective_coordination_number": 4.22, "oxygen_bond_angstrom": 2.156, "share_of_its_oxygens_on_Si": 0.7, "share_of_its_oxygens_on_Hf": 0.5}}, "Si_O_Si_bridges": 41, "oxygens_on_one_Si": 14, "O_O_bonds": 0}, "structure_from_the_learned_potentials": {"cell_angstrom": [10.5, 10.5, 29.0], "elements": "O O Si O O O O Si O O O Si O O O Si O Si Si O O O O O O O Si O Si Si O O O Si O O Si O Si O Si O O O O Si O O Si O Si O O O O Si O O Si O O Si Si O O Si Si O Si Si O O O O Hf O O O O O O O O O Hf Hf O Hf Hf O O Hf O Hf O O O Hf O Hf Hf O O O O O O Hf Hf O O O Hf Hf O O Hf O Hf O O Hf O O O Hf O O O O Hf Hf O Hf O O O Hf O O O O Hf Hf O O O In O O Lu O O O O In In O In In In Lu O O", "tags": "10001001100001100100101100100110101011111001100111110011100001001111001122121112221222121112211211212121222122111212121122221221111222112111212111111111111111111111", "positions_angstrom": [[6.367, 9.11, 9.868], [10.329, 9.98, 5.436], [3.38, 1.358, 6.139], [6.757, 5.049, 8.333], [1.014, 9.309, 9.741], [6.169, 8.656, 5.636], [4.841, 9.188, 7.818], [2.356, 8.781, 10.492], [7.661, 3.493, 12.89], [3.032, 5.545, 5.211], [8.821, 7.913, 5.512], [7.364, 7.682, 6.18], [7.902, 3.769, 6.364], [8.233, 7.316, 10.326], [3.209, 2.046, 10.422], [0.332, 0.782, 6.255], [10.494, 8.426, 7.544], [4.204, 2.096, 9.125], [10.331, 9.633, 8.634], [9.469, 2.91, 8.36], [9.299, 3.897, 10.854], [4.723, 3.605, 8.96], [3.566, 4.976, 11.66], [5.349, 0.958, 9.395], [10.488, 4.592, 6.656], [1.016, 7.548, 5.246], [10.254, 3.41, 9.674], [3.54, 8.05, 5.874], [9.413, 3.357, 6.8], [3.991, 6.465, 11.17], [0.544, 2.055, 10.187], [0.295, 0.471, 7.858], [9.732, 4.594, 16.436], [10.304, 8.426, 5.914], [3.07, 9.83, 16.673], [1.853, 0.997, 5.819], [1.785, 2.293, 11.185], [2.779, 7.23, 10.346], [2.292, 4.826, 12.667], [7.15, 7.735, 12.737], [9.033, 4.282, 12.436], [9.912, 2.078, 5.932], [6.963, 6.157, 5.876], [5.09, 6.176, 9.991], [0.814, 4.554, 9.122], [3.625, 4.202, 5.977], [1.872, 6.428, 7.377], [2.106, 9.076, 12.059], [7.72, 8.418, 9.283], [3.707, 9.66, 10.151], [5.725, 4.738, 9.574], [10.115, 3.738, 13.461], [3.558, 1.579, 7.746], [3.666, 2.724, 5.288], [6.182, 4.082, 10.987], [5.073, 9.846, 9.275], [4.671, 4.933, 18.188], [4.324, 0.111, 5.672], [2.386, 6.914, 5.893], [5.187, 4.408, 6.345], [7.48, 7.823, 7.779], [8.503, 7.403, 11.973], [4.714, 9.126, 6.217], [2.556, 3.998, 7.201], [1.836, 1.217, 12.411], [8.428, 5.599, 16.598], [6.098, 3.678, 12.561], [5.452, 4.678, 13.708], [6.7, 4.818, 6.722], [1.29, 4.928, 7.612], [8.931, 5.891, 12.429], [8.842, 9.631, 9.217], [6.42, 5.757, 23.724], [1.17, 8.511, 21.964], [2.671, 7.907, 13.849], [1.161, 5.783, 21.773], [0.86, 6.962, 17.762], [2.955, 3.121, 16.433], [3.183, 7.268, 15.661], [4.673, 8.513, 21.952], [4.672, 0.538, 21.767], [6.42, 0.507, 23.72], [1.269, 9.16, 14.518], [2.917, 5.758, 23.718], [9.922, 9.631, 22.262], [8.168, 1.794, 23.357], [5.768, 3.143, 16.342], [8.168, 7.042, 23.354], [1.18, 0.303, 19.631], [2.362, 1.447, 18.433], [1.71, 6.257, 13.092], [4.67, 1.795, 23.351], [4.668, 3.261, 21.962], [4.705, 0.355, 19.474], [6.499, 4.582, 20.13], [9.919, 8.195, 23.789], [4.326, 7.208, 12.56], [2.255, 1.161, 16.42], [6.417, 8.198, 23.776], [4.581, 6.297, 19.62], [4.669, 7.048, 23.346], [6.239, 8.406, 15.761], [6.417, 2.948, 23.786], [7.757, 2.181, 18.631], [1.165, 3.258, 21.961], [9.916, 5.754, 23.724], [8.175, 8.508, 21.964], [9.942, 8.318, 18.406], [9.915, 4.377, 22.254], [9.916, 2.946, 23.782], [6.554, 7.188, 19.56], [7.809, 4.749, 17.918], [8.081, 5.904, 19.708], [2.916, 4.379, 22.254], [9.932, 9.71, 20.136], [2.923, 8.197, 23.775], [2.648, 8.008, 17.468], [9.923, 0.505, 23.733], [8.302, 0.498, 19.577], [2.909, 4.693, 20.202], [2.917, 2.947, 23.781], [2.922, 9.63, 22.25], [8.175, 0.532, 21.776], [4.67, 5.782, 21.769], [8.587, 6.988, 17.51], [1.168, 1.794, 23.353], [2.924, 0.506, 23.718], [2.572, 4.029, 14.085], [3.003, 9.948, 20.123], [8.334, 9.603, 18.12], [6.189, 3.458, 18.269], [6.419, 4.379, 22.256], [8.166, 3.254, 21.962], [1.166, 7.044, 23.353], [6.464, 10.127, 20.13], [9.742, 4.547, 20.076], [8.167, 5.782, 21.772], [1.088, 5.804, 19.576], [4.801, 2.303, 19.207], [0.511, 1.799, 15.86], [1.165, 0.536, 21.772], [10.146, 1.573, 19.3], [6.426, 9.63, 22.251], [4.413, 3.268, 14.956], [1.046, 9.518, 18.08], [4.266, 9.441, 13.791], [3.799, 1.292, 14.938], [0.668, 3.732, 15.155], [9.848, 7.059, 19.917], [4.547, 7.839, 18.188], [0.386, 9.955, 12.915], [2.684, 7.082, 19.474], [1.134, 4.23, 18.297], [5.13, 2.366, 12.952], [9.609, 8.542, 12.251], [4.917, 9.96, 15.715], [9.731, 3.316, 18.302], [7.514, 5.828, 15.357], [6.549, 8.477, 17.816], [3.825, 0.661, 12.826], [3.064, 3.483, 18.52], [6.081, 6.906, 14.201], [1.496, 3.772, 11.724], [5.511, 10.46, 17.687]]}, "structure_after_r2SCAN": {"cell_angstrom": [10.5, 10.5, 29.0], "elements": "O O Si O O O O Si O O O Si O O O Si O Si Si O O O O O O O Si O Si Si O O O Si O O Si O Si O Si O O O O Si O O Si O Si O O O O Si O O Si O O Si Si O O Si Si O Si Si O O O O Hf O O O O O O O O O Hf Hf O Hf Hf O O Hf O Hf O O O Hf O Hf Hf O O O O O O Hf Hf O O O Hf Hf O O Hf O Hf O O Hf O O O Hf O O O O Hf Hf O Hf O O O Hf O O O O Hf Hf O O O In O O Lu O O O O In In O In In In Lu O O", "tags": "10001001100001100100101100100110101011111001100111110011100001001111001122121112221222121112211211212121222122111212121122221221111222112111212111111111111111111111", "positions_angstrom": [[6.384, 9.067, 9.867], [10.329, 9.98, 5.436], [3.38, 1.358, 6.139], [6.757, 5.049, 8.333], [1.008, 9.348, 9.74], [6.169, 8.656, 5.636], [4.841, 9.188, 7.818], [2.34, 8.848, 10.49], [7.711, 3.639, 12.858], [3.032, 5.545, 5.211], [8.821, 7.913, 5.512], [7.364, 7.682, 6.18], [7.902, 3.769, 6.364], [8.45, 7.43, 10.335], [3.255, 2.017, 10.41], [0.332, 0.782, 6.255], [10.494, 8.426, 7.544], [4.241, 2.086, 9.105], [10.331, 9.633, 8.634], [9.469, 2.91, 8.36], [9.286, 3.894, 10.804], [4.723, 3.605, 8.96], [3.58, 5.004, 11.432], [5.395, 0.952, 9.365], [10.488, 4.592, 6.656], [1.016, 7.548, 5.246], [10.273, 3.412, 9.655], [3.54, 8.05, 5.874], [9.413, 3.357, 6.8], [3.99, 6.496, 10.972], [0.576, 2.055, 10.131], [0.295, 0.471, 7.858], [9.876, 4.302, 16.121], [10.304, 8.426, 5.914], [3.573, 9.637, 16.643], [1.853, 0.997, 5.819], [1.805, 2.302, 11.135], [2.763, 7.311, 10.248], [2.353, 4.863, 12.489], [7.24, 7.529, 12.627], [9.132, 4.315, 12.383], [9.912, 2.078, 5.932], [6.963, 6.157, 5.876], [5.083, 6.223, 9.81], [0.815, 4.57, 9.114], [3.625, 4.202, 5.977], [1.872, 6.428, 7.377], [2.107, 9.14, 12.065], [7.771, 8.43, 9.28], [3.745, 9.71, 10.199], [5.715, 4.756, 9.533], [10.181, 3.603, 13.328], [3.558, 1.579, 7.746], [3.666, 2.724, 5.288], [6.217, 4.16, 10.941], [5.109, 9.839, 9.27], [4.825, 4.686, 17.768], [4.324, 0.111, 5.672], [2.386, 6.914, 5.893], [5.187, 4.408, 6.345], [7.48, 7.823, 7.779], [8.695, 7.433, 12.004], [4.714, 9.126, 6.217], [2.556, 3.998, 7.201], [1.897, 1.246, 12.364], [8.622, 5.374, 16.274], [6.151, 3.686, 12.49], [5.399, 4.613, 13.617], [6.7, 4.818, 6.722], [1.29, 4.928, 7.612], [9.255, 5.928, 12.37], [8.822, 9.694, 9.154], [6.644, 5.58, 23.358], [1.394, 8.334, 21.597], [2.938, 7.922, 13.636], [1.386, 5.606, 21.406], [1.207, 6.881, 17.422], [2.716, 2.829, 16.016], [3.601, 7.128, 15.325], [4.898, 8.336, 21.586], [4.897, 0.361, 21.4], [6.645, 0.33, 23.353], [1.763, 9.359, 14.632], [3.142, 5.581, 23.352], [10.147, 9.454, 21.895], [8.393, 1.617, 22.99], [5.74, 2.809, 16.086], [8.393, 6.866, 22.988], [1.397, 0.151, 19.266], [2.534, 1.243, 18.042], [1.867, 6.32, 12.96], [4.894, 1.618, 22.984], [4.893, 3.084, 21.595], [4.91, 0.168, 19.101], [6.641, 4.447, 19.754], [10.144, 8.018, 23.422], [4.428, 7.206, 12.343], [2.216, 0.554, 16.039], [6.642, 8.021, 23.409], [4.893, 6.002, 19.269], [4.894, 6.871, 22.979], [6.518, 8.393, 15.466], [6.642, 2.771, 23.419], [7.958, 2.014, 18.32], [1.39, 3.082, 21.594], [10.141, 5.577, 23.358], [8.4, 8.331, 21.597], [10.216, 8.157, 17.994], [10.139, 4.2, 21.888], [10.141, 2.769, 23.415], [6.84, 7.034, 19.248], [7.952, 4.584, 17.598], [8.332, 5.758, 19.353], [3.141, 4.202, 21.888], [10.18, 9.518, 19.748], [3.148, 8.02, 23.409], [3.057, 7.793, 17.153], [10.148, 0.328, 23.366], [8.509, 0.296, 19.208], [3.14, 4.446, 19.82], [3.142, 2.77, 23.414], [3.147, 9.453, 21.884], [8.4, 0.355, 21.41], [4.895, 5.606, 21.402], [8.899, 6.768, 17.148], [1.392, 1.617, 22.986], [3.149, 0.329, 23.351], [2.675, 3.999, 13.831], [3.2, 9.738, 19.739], [8.612, 9.438, 17.73], [6.345, 3.23, 17.928], [6.644, 4.202, 21.889], [8.391, 3.077, 21.595], [1.391, 6.868, 22.986], [6.68, 9.927, 19.778], [9.952, 4.386, 19.757], [8.392, 5.605, 21.406], [1.364, 5.665, 19.234], [4.963, 2.111, 18.896], [0.588, 1.236, 15.066], [1.39, 0.359, 21.406], [10.337, 1.407, 18.964], [6.651, 9.453, 21.884], [4.375, 3.077, 14.719], [1.164, 9.556, 17.535], [4.536, 9.391, 13.533], [3.837, 1.078, 14.693], [0.877, 3.355, 14.922], [10.113, 6.891, 19.521], [4.912, 7.512, 17.824], [0.474, 10.14, 13.206], [3.014, 6.866, 19.148], [1.288, 4.102, 17.982], [5.241, 2.305, 12.81], [9.686, 8.632, 12.488], [5.262, 10.023, 15.424], [9.882, 3.176, 18.047], [7.642, 5.644, 15.095], [6.815, 8.35, 17.504], [3.914, 0.57, 12.549], [3.19, 3.255, 18.073], [6.134, 6.79, 14.111], [1.512, 3.81, 11.584], [5.931, 10.388, 17.393]]}, "run_times": ["melt and quench of 2 cells with the learned potential PET-MAD, 64 runs (164 atoms): 2,206 to 5,253 s each on 4 vCPUs (AMD EPYC, Intel Xeon).", "r²SCAN relaxation, 128 runs (164 atoms): 121 to 874 s each on 16 vCPUs (AMD EPYC, Intel Xeon).", "HSE06 single point, 4 runs (164 atoms): 380 to 559 s each on 16 vCPUs (AMD EPYC)."]}